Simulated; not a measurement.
{"formula": "SrCu(SO4)2", "space_group": "P-1", "property": "lattice thermal conductivity", "of": {"temperature_K": 300}, "method": {"name": "the phonons' Boltzmann equation with three-phonon, four-phonon and isotope scattering but none by spins, and wave-like tunnelling between branches, on forces from r²SCAN", "program": "The DFT code, phono3py 4.13 and FourPhonon 1.3, with our own scripts for the force constants", "known_error": "In our test of r²SCAN near 300 K on 7 crystals with such strongly damped phonons, it was typically a factor of 1.4 from the measured value, and mostly too low. None of those was a metal or a magnet, or held hydrogen."}, "notes": ["The crystal is taken as perfectly ordered, and any mixing of its elements on one kind of site, as in a solid solution, would usually lower the conductivity, and greatly if their masses differ widely.", "The conductivity is a mean over directions, for the perfect lattice as it is at 0 K, whether or not that survives to this temperature.", "The force constants were fitted to the forces in 70 randomly displaced supercells, with Born charges found by perturbation theory with PBEsol+U, on the crystal as relaxed in that, with a U of 7 eV on Cu.", "The forces are those of the antiferromagnetic state that was calculated, at 0 K. Heat that the spins carry is left out, and so is their scattering of phonons. That scattering would lower the lattice's part, above all where the spins are disordered. In our test at 300 K, MnF₂, MnO and MnTe, and NiO and Fe₂O₃ with a U, came out at 0.7 to 1.4 times their measured conductivities, but Cr₂O₃ at 3.4 times.", "The strongest bonds set the cubic forces' share, which says little of a loosely held atom.", "The carriers' medians are weighted by the heat that each mode carries, and that of the free path needn't be the product of the other two. These medians follow whichever modes still carry the heat, so more scattering can raise them.", "The carriers' speed along a direction is only its part that way, and the figures that name no direction are of the mean.", "Branches are counted from the lowest at each wavevector.", "The phonons' mesh has 693 wavevectors, and a listed mode's share of the heat is that of all its equivalent wavevectors together. The modes nearest Γ also stand for the longer waves that the mesh misses, so their shares, and those of the lowest frequencies, depend on the mesh. The four-phonon rates are sampled at random, so the lifetime and share of a mode that is scattered mostly that way can be far off.", "Tunnelling between branches is in the conductivity, and is left out of the shares of the heat and of the medians.", "An element's sites are numbered in the order in which the structure lists them.", "The heat capacity and the diffusivity too are the vibrations' alone.", "Wavevectors q are in the reciprocal axes of the conventional cell.", "The remaining notes are on the crystal's structure and ground state.", "r²SCAN can choose the wrong magnetic order, or give one to a crystal that really has none."], "caution": "Some of these results are doubtful; see the notes after them.", "structure": {"cell": {"a": 4.692, "b": 4.783, "c": 7.589, "alpha": 87.3, "beta": 72.13, "gamma": 61.6}, "sites": [["Sr", "1a", 0, 0, 0], ["Cu", "1g", 0, 0.5, 0.5], ["S", "2i", 0.4866, 0.2624, 0.7395], ["O", "2i", 0.1736, 0.7501, 0.3263], ["O", "2i", 0.2349, 0.5314, 0.6688], ["O", "2i", 0.361, 0.3292, 0.9462], ["O", "2i", 0.4844, 0.0441, 0.31]], "relaxed_in": "r²SCAN", "starting_structure": "a calculated one from the Alexandria database"}, "values": {"conductivity_W_per_m_K": 1.8, "conductivity_by_axis_W_per_m_K": {"a": 2.6, "b": 1.8, "c": 1.4}, "principal_conductivities_W_per_m_K": [1.0, 1.6, 2.6], "isotopically_pure_conductivity_W_per_m_K": 1.8, "conductivity_in_100_nm_grains_W_per_m_K": 1.6, "conductivity_by_axis_within_one_100_nm_grain_W_per_m_K": {"a": 2.3, "b": 1.6, "c": 1.3}, "frequency_below_which_heat_is_carried_in_100_nm_grains_cm-1": {"50%": 72, "90%": 215}, "percent_of_heat_by_the_lowest_three_branches_in_100_nm_grains": 58, "lattice_thermal_diffusivity_mm2_per_s": 0.76, "isochoric_heat_capacity_MJ_per_m3_K": 2.33, "heat_carriers": {"median_free_path_nm": 5.6, "median_speed_km_per_s": 2.5, "median_lifetime_ps": 2.1, "percent_of_heat_capacity_that_carries_half_the_heat": 1.5}, "heat_carriers_along_the_best_direction": {"median_speed_km_per_s": 2.1, "median_lifetime_ps": 2.0, "percent_of_heat_capacity_that_carries_half_the_heat": 1.0}, "heat_carriers_along_the_worst_direction": {"median_speed_km_per_s": 1.4, "median_lifetime_ps": 1.9, "percent_of_heat_capacity_that_carries_half_the_heat": 1.1}, "frequency_below_which_heat_is_carried_cm-1": {"50%": 62, "90%": 204}, "percent_of_heat_by_frequency_cm-1": {"0 to 50": 39, "50 to 100": 29, "100 to 150": 14, "150 to 200": 8, "200 to 250": 3, "250 to 300": 3, "over 300": 5}, "percent_of_heat_by_branch": {"1": 19, "2": 20, "3": 24, "4": 6, "5": 4, "6": 3, "7 to 36": 25}, "modes_that_carry_the_most_heat": [{"branch": 3, "at": "q = (1/11, 0, 0)", "equivalent_wavevectors": 2, "frequency_cm-1": 44, "speed_km_per_s": 5.8, "lifetime_ps": 11, "percent_of_heat": 3.8}, {"branch": 3, "at": "q = (1/11, 1/9, 1/7)", "equivalent_wavevectors": 2, "frequency_cm-1": 50, "speed_km_per_s": 5.4, "lifetime_ps": 8.7, "percent_of_heat": 2.6}, {"branch": 3, "at": "q = (0, 0, 1/7)", "equivalent_wavevectors": 2, "frequency_cm-1": 30, "speed_km_per_s": 4.9, "lifetime_ps": 11, "percent_of_heat": 2.3}, {"branch": 3, "at": "q = (1/11, 1/9, 0)", "equivalent_wavevectors": 2, "frequency_cm-1": 52, "speed_km_per_s": 6.0, "lifetime_ps": 5.2, "percent_of_heat": 2.2}, {"branch": 2, "at": "q = (1/11, 1/9, 0)", "equivalent_wavevectors": 2, "frequency_cm-1": 26, "speed_km_per_s": 3.1, "lifetime_ps": 14, "percent_of_heat": 1.7}, {"branch": 2, "at": "q = (1/11, 0, 1/7)", "equivalent_wavevectors": 2, "frequency_cm-1": 27, "speed_km_per_s": 3.1, "lifetime_ps": 15, "percent_of_heat": 1.5}, {"branch": 1, "at": "q = (1/11, 0, 1/7)", "equivalent_wavevectors": 2, "frequency_cm-1": 22, "speed_km_per_s": 2.8, "lifetime_ps": 19, "percent_of_heat": 1.5}, {"branch": 3, "at": "q = (1/11, 0, 1/7)", "equivalent_wavevectors": 2, "frequency_cm-1": 48, "speed_km_per_s": 5.6, "lifetime_ps": 4.5, "percent_of_heat": 1.4}], "heat_capacity_weighted_anharmonic_linewidth_percent_of_frequency": 4.2, "cubic_forces_at_classical_thermal_displacements_percent_of_harmonic": 14, "four_phonon_percent_of_heat_carrying_phonons_scattering": 17, "tunnelling_percent_of_conductivity": 19}, "ground_state": {"method": "r²SCAN", "program": "dft", "energy_above_hull_meV_per_atom": 39, "magnetic_order": "antiferromagnetic"}, "notes_on_the_results": {"notes": ["The direction of the lowest principal value lies 40° from the normal to a and b.", "The conductivity would be 19% higher without four-phonon scattering, and unchanged in the relaxation-time approximation.", "Our own correction for the longest sound waves, which phono3py's mesh samples poorly, gives 11% of the conductivity.", "The grains' walls are taken to scatter every phonon. The conductivity in grains includes 0.34 W/(m K) of tunnelling, which was calculated again with the walls' scattering added to the modes' widths. The values by axis within one grain include tunnelling.", "Tunnelling isn't calculated again for the mean values without four-phonon scattering and with one isotope of each element, but is held at 0.34 W/(m K).", "By the fitted force constants, the lowest optical mode at Γ is 78 cm⁻¹, with 43% of its kinetic energy on Sr, 37% on O (11% on O4 and 11% on O2) and 19% on Cu; and the lowest mode of the waves that double the cell, at q = (0, 1/2, 1/2), is 44 cm⁻¹, moving the atoms mostly along c, with 39% of its kinetic energy on Sr, 29% on O (11% on O3 and 10% on O2), 19% on Cu and 13% on S. A mode can be low because its atoms are heavy, so these shares needn't show which atom is held most loosely.", "At 300 K its phonons are strongly damped. Heat then also shifts their frequencies, which is left out, and can change the value by a third or more.", "A separate calculation of its harmonic spectrum, by frozen waves, found no imaginary mode at its own wavevectors.", "The remaining notes are on the crystal's structure and ground state.", "The crystal's relaxation began in space group R-3 with 12 atoms in the primitive cell, and didn't keep that symmetry.", "Without a U, the gap in r²SCAN of a compound with moments on an open d shell can be several times too narrow."]}, "run_times": {"this_property": ["Drawing of randomly displaced supercells: 2 s on 4 vCPUs (AMD EPYC).", "r²SCAN single point, 74 runs (spin-polarised): from 12 s (72 atoms, 2×2×2 k-mesh) to 2.1 min (120 atoms, 12 k-points) on 16 vCPUs, summing to 60 min.", "PBEsol+U single point, 4 runs (24 atoms, spin-polarised): from 13 s (20 k-points, light settings) to 25 s (36 k-points) on 4 vCPUs (Intel Xeon), summing to 74 s.", "PBEsol+U single point (24 atoms, 144 k-points, spin-polarised): 11 s on 16 vCPUs (AMD EPYC).", "PBEsol+U search for the lowest filling of the orbitals, 2 runs (24 atoms, 12 k-points, spin-polarised, light settings): 13 to 17 s each on 4 vCPUs (Intel Xeon).", "PBEsol+U relaxation (24 atoms, 36 k-points, spin-polarised, 7 steps): 10 s on 16 vCPUs (AMD EPYC).", "PBEsol+U single point with band energies, 3 runs (24 atoms, 144 k-points, spin-polarised): from 12 s (bands at 30 k-points) to 60 s (bands at 154 k-points) on 16 vCPUs, summing to 86 s.", "PBEsol+U DFPT permittivity and Born charges with their ground state (24 atoms, 72 k-points, further k-points of its own for the field's response, spin-polarised): 37 s on 16 vCPUs (AMD EPYC).", "phono3py and FourPhonon, phonon Boltzmann transport with three-phonon scattering and randomly sampled four-phonon processes, after a fit of force constants to given forces (12 atoms, 693 three-phonon q-points): 7.3 min on 16 vCPUs (AMD EPYC).", "Together these used 19 vCPU-hours."]}}